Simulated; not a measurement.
{"formula": "CuAlSeS", "space_group": "Cc", "property": "infrared spectrum", "method": {"name": "r²SCAN, from the harmonic vibrations at Γ and the Born charges", "program": "dft", "known_error": "In our tests of r²SCAN on 200 measured infrared and Raman lines of 41 crystals, half of the frequencies were within 1.6% and nine in ten within 7%, soft ones worst, but no intensity was compared with a measurement."}, "notes": ["By symmetry, the optical modes are 10A′ + 11A″, seen in both Raman and infrared spectra.", "Only a few kinds of bond are examined in naming a mode's motion, so it may also stretch others.", "The lines are at their harmonic, transverse frequencies. Stability away from Γ wasn't calculated. Intensities are areas, averaged over directions and for a mole of the formula as it's written. A relative one has the largest as 100. Brackets give the direction of the field that is absorbed. Only the main shares of the kinetic energy are given.", "The remaining notes are on the crystal's structure and ground state.", "r²SCAN puts Cu's and Ag's filled d levels too high, so such a compound's gap is typically 0.6 to 1.1 eV too narrow, and can close."], "values": {"infrared_active_lines": 21, "strongest_line_cm-1": 430, "its_intensity_km_per_mol": 359, "total_intensity_km_per_mol": 1186, "highest_polar_longitudinal_frequency_cm-1": 473, "lines": [{"frequency_cm-1": 73, "symmetry": "A″ (∥ b)", "relative_intensity": 0, "raman_active": true, "kinetic_energy": "Cu 67%, Se 23%"}, {"frequency_cm-1": 74, "symmetry": "A′ (⊥ b)", "relative_intensity": 0, "raman_active": true, "kinetic_energy": "Cu 69%, Se 18%"}, {"frequency_cm-1": 101, "symmetry": "A″ (∥ b)", "relative_intensity": 0, "raman_active": true, "kinetic_energy": "Cu 81%"}, {"frequency_cm-1": 104, "symmetry": "A′ (⊥ b)", "relative_intensity": 0, "raman_active": true, "kinetic_energy": "Cu 49%, Se 28%, Al 16%"}, {"frequency_cm-1": 126, "symmetry": "A″ (∥ b)", "relative_intensity": 0, "raman_active": true, "kinetic_energy": "Cu 44%, Se 33%, Al 17%"}, {"frequency_cm-1": 130, "symmetry": "A′ (⊥ b)", "relative_intensity": 0, "raman_active": true, "kinetic_energy": "Cu 45%, Al 24%, S 21%"}, {"frequency_cm-1": 168, "symmetry": "A″ (∥ b)", "relative_intensity": 1, "raman_active": true, "kinetic_energy": "Se 56%, Cu 31%"}, {"frequency_cm-1": 172, "symmetry": "A′ (⊥ b)", "relative_intensity": 0, "raman_active": true, "kinetic_energy": "Se 53%, Cu 30%"}, {"frequency_cm-1": 184, "symmetry": "A″ (∥ b)", "relative_intensity": 2, "raman_active": true, "kinetic_energy": "Se 77%, Cu 22%"}, {"frequency_cm-1": 186, "symmetry": "A′ (⊥ b)", "relative_intensity": 7, "raman_active": true, "kinetic_energy": "Se 60%, Cu 24%"}, {"frequency_cm-1": 237, "symmetry": "A″ (∥ b)", "relative_intensity": 0, "raman_active": true, "kinetic_energy": "S 46%, Al 24%, Cu 17%", "motion": "stretches Cu–S"}, {"frequency_cm-1": 258, "symmetry": "A′ (⊥ b)", "relative_intensity": 0, "raman_active": true, "kinetic_energy": "S 59%, Se 22%, Al 16%"}, {"frequency_cm-1": 269, "symmetry": "A″ (∥ b)", "relative_intensity": 0, "raman_active": true, "kinetic_energy": "S 62%, Se 22%"}, {"frequency_cm-1": 275, "symmetry": "A′ (⊥ b)", "relative_intensity": 11, "raman_active": true, "kinetic_energy": "S 80%, Cu 16%", "motion": "stretches Cu–S"}, {"frequency_cm-1": 289, "symmetry": "A″ (∥ b)", "relative_intensity": 8, "raman_active": true, "kinetic_energy": "S 66%, Se 16%, Al 15%", "motion": "stretches Cu–S"}, {"frequency_cm-1": 344, "symmetry": "A′ (⊥ b)", "relative_intensity": 60, "raman_active": true, "kinetic_energy": "Al 74%, Se 26%"}, {"frequency_cm-1": 368, "symmetry": "A″ (∥ b)", "relative_intensity": 16, "raman_active": true, "kinetic_energy": "Al 86%"}, {"frequency_cm-1": 399, "symmetry": "A′ (⊥ b)", "relative_intensity": 41, "raman_active": true, "kinetic_energy": "Al 67%, S 30%", "motion": "stretches Al–S"}, {"frequency_cm-1": 405, "symmetry": "A″ (∥ b)", "relative_intensity": 55, "raman_active": true, "kinetic_energy": "S 52%, Al 46%", "motion": "stretches Al–S"}, {"frequency_cm-1": 427, "symmetry": "A″ (∥ b)", "relative_intensity": 26, "raman_active": true, "kinetic_energy": "Al 66%, S 34%", "motion": "stretches Al–S"}, {"frequency_cm-1": 430, "symmetry": "A′ (⊥ b)", "relative_intensity": 100, "raman_active": true, "kinetic_energy": "S 51%, Al 49%", "motion": "stretches Al–S"}]}, "structure": {"cell": {"a": 7.699, "b": 7.698, "c": 6.584, "beta": 125.29}, "sites": [["Cu", "4a", 0, 0.1403, 0], ["Al", "4a", 0.0209, 0.3812, 0.5003], ["Se", "4a", 0.1401, 0.1245, 0.7501], ["S", "4a", 0.1361, 0.3801, 0.2506]], "relaxed_in": "r²SCAN", "starting_structure": "a calculated one from the Open Quantum Materials Database"}, "ground_state": {"method": "r²SCAN", "program": "dft", "energy_above_hull_meV_per_atom": 5, "magnetic_order": "none"}, "notes_on_the_results": {"notes": ["The Born charges, as means over directions and each element's atoms, are 0.72 for Cu, 2.63 for Al, −1.58 for Se and −1.76 for S. A line's dipole needn't follow from the mean Born charges, since their principal values run from −2.18 to −1.08 for Se and from −2.51 to −1.14 for S."]}, "run_times": {"this_property": ["r²SCAN DFPT Γ-point phonons, permittivity and Born charges with their ground state (8 atoms, 100 k-points, further k-points of its own for the field's response): 51 s on 16 vCPUs (AMD EPYC)."]}}